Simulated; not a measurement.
{"material": "amorphous SiO₂/largely crystalline HfO₂ with an oxide layer of In, at 3.6×10¹⁴ cations/cm²", "family": "thinner and thicker dipole layers between amorphous silica and largely crystalline hafnia", "design": {"dopant": "In", "codopant": null, "share": 50, "cations": 4}, "added_cations_1e14_per_cm2": {"In": 3.63}, "method": "Learned potentials made this structure. NEP89 quenched the two films, and PET-MAD relaxed them, and then, with every mass set to 25 u, melted the middle of the stack at 5000 K, held it at 3200 K for 4.5 ps, cooled it to 1400 K in 9 ps and then to 100 K, and relaxed it. r²SCAN at 500 eV (PAW, Γ point, dipole correction) then relaxed it for up to 12 steps, towards 0.12 eV/Å. Atoms tagged 0 stayed where the potentials put them, and those tagged 2 moved as one body. The undoped stacks' and crystalline oxides' values were calculated beforehand in the DFT code, with the same PAW files. A threshold shift is the vacuum step of a blank, which is the same stack with a layer of HfO₂, less this stack's. The blank's layer has as many cations as this one. What HSE06 adds to the blank is taken from a blank with eight. No cell was tested for whether bonds still join the silica to the hafnia.", "check_against_measurements": "At this dose the method failed its check. With La, Al and Y, mean shifts from the blank were 0.165 V off, where predicting no shift gives 0.166, though the three came out in the measured order. From the stack with no layer, which wasn't the check's zero, they were 0.05 V off. The measured values were interpolated or scaled from other doses, and the other elements and quantities are unchecked at this one. No measured shift was compared for In.", "limits": "There is no silicon channel, gate metal or fixed charge, and the layer was put at the interface by hand. The potentials have no explicit long-range electrostatics. PET-MAD's energies favour large dipoles more than r²SCAN's do, so it probably exaggerates differences between layers. The slab's free faces can set its gap. The melt's height is fixed by an assumed volume for each oxide, which the added thickness mostly repeats.", "note": "This is one small glass. Its step scatters from glass to glass by 0.6 to 1.2 V, depending on the layer, so only the mean of many is a prediction. A state's shares are as the DFT code divides it among the atoms, and another division would give other shares.", "zero_of_the_shifts": "The blank only adds HfO₂ to HfO₂, which should shift nothing, yet its vacuum step lies 0.21 ± 0.05 V from that of the stack with no layer, for an unknown cause. So the zero of these shifts is unsure by about that much, and those from the blank were mostly more negative than the measured ones. This layer's mean shift is negative from the blank and positive from the stack with no layer, so the calculation doesn't show which way it moves a threshold.", "threshold_shift_of_all_cells_V": {"mean": -0.152, "standard_error": 0.062, "cells": 127, "mean_from_the_stack_with_no_layer": 0.06}, "r2SCAN": {"vacuum_step_hafnia_less_silica_eV": -1.608, "slab_gap_eV": 3.438, "highest_filled_state_shares": {"O": 0.95, "Si": 0.0, "Hf": 0.05, "In": 0.0}, "lowest_empty_state_shares": {"O": 0.52, "Si": 0.03, "Hf": 0.06, "In": 0.38}, "threshold_shift_V": -0.053, "largest_force_left_eV_per_angstrom": 0.064, "dopants": {"In": {"effective_coordination_number": 4.52, "oxygen_bond_angstrom": 2.113, "share_of_its_oxygens_on_Si": 0.71, "share_of_its_oxygens_on_Hf": 0.76}}, "Si_O_Si_bridges": 33, "oxygens_on_one_Si": 30, "O_O_bonds": 0}, "structure_from_the_learned_potentials": {"cell_angstrom": [10.5, 10.5, 28.0], "elements": "O Si O O O O Si O O O Si O O O Si O O Si O Si O Si O O O Si O Si Si O Si Si O O O O Si O O O O O Si O O O O O Si Si Si Si O O O O O O O O Si O O Si Si Si O O Si O Si O O Hf O Hf Hf Hf Hf O Hf O Hf Hf O O Hf O Hf O Hf O Hf O O Hf O O O Hf O Hf O O O O O O O O O O Hf O O O O O O O O O O O Hf Hf Hf O Hf O O Hf O O O O Hf O Hf O Hf O O O O In O In In O In O O O", "tags": "0101000010011010010001010111010000100011110111101101010110111110100100111122112212211212121122221111122122211221212221111222122111121211122221211111111111", "positions_angstrom": [[2.121, 7.28, 5.337], [6.427, 9.403, 9.869], [10.264, 1.556, 8.072], [2.618, 3.341, 13.945], [2.691, 8.242, 7.826], [8.355, 8.876, 6.891], [4.831, 10.38, 6.22], [0.05, 10.174, 6.111], [8.306, 3.743, 13.282], [6.27, 8.581, 8.459], [0.687, 0.964, 6.848], [2.485, 1.493, 12.236], [9.752, 3.715, 9.648], [10.127, 7.461, 5.708], [1.354, 7.701, 11.479], [0.096, 8.623, 8.124], [5.405, 4.219, 6.487], [5.486, 4.508, 10.032], [1.073, 3.748, 7.677], [0.381, 2.865, 8.831], [3.674, 9.359, 5.642], [5.8, 5.77, 12.714], [3.021, 3.514, 5.814], [7.951, 9.199, 10.394], [0.8, 4.905, 5.353], [4.278, 8.433, 12.102], [4.34, 3.054, 16.578], [9.827, 1.051, 16.571], [0.868, 6.426, 5.921], [7.65, 7.637, 18.011], [1.425, 3.586, 6.101], [3.498, 0.993, 8.443], [4.831, 1.484, 5.746], [4.603, 10.494, 7.813], [6.277, 0.543, 9.799], [6.742, 6.724, 6.73], [9.913, 8.779, 6.661], [4.023, 2.496, 8.045], [3.23, 0.636, 9.975], [1.543, 6.43, 12.459], [8.537, 10.207, 13.282], [6.342, 8.887, 16.322], [6.857, 8.356, 6.973], [4.101, 3.976, 10.642], [2.712, 8.592, 11.609], [7.088, 6.205, 13.568], [6.286, 5.316, 11.22], [1.055, 6.288, 7.539], [1.121, 5.861, 17.756], [5.894, 2.364, 16.472], [1.317, 7.613, 8.429], [7.207, 7.529, 16.384], [0.813, 2.128, 5.698], [10.451, 8.4, 11.911], [2.126, 0.716, 7.591], [8.224, 1.554, 11.307], [0.918, 7.93, 14.692], [6.137, 9.443, 5.977], [6.481, 3.168, 9.835], [1.318, 7.196, 9.959], [1.901, 1.156, 10.771], [2.734, 6.365, 14.807], [5.955, 1.902, 12.204], [5.452, 5.758, 7.1], [6.668, 1.812, 10.719], [3.242, 7.932, 6.309], [4.287, 6.706, 6.493], [5.304, 8.943, 10.957], [4.372, 2.923, 6.502], [5.309, 5.519, 8.707], [1.298, 6.458, 14.068], [5.577, 0.868, 17.122], [1.904, 4.688, 16.813], [8.586, 5.321, 14.6], [2.628, 3.49, 20.642], [4.378, 4.904, 21.128], [6.025, 5.946, 18.457], [8.671, 3.61, 18.027], [4.378, 10.151, 21.141], [6.132, 6.016, 20.848], [6.159, 9.385, 18.28], [9.626, 3.486, 20.646], [0.878, 4.901, 21.128], [2.859, 8.526, 18.609], [10.388, 6.9, 17.696], [2.627, 0.764, 20.845], [9.623, 8.679, 18.466], [4.376, 8.777, 22.613], [1.39, 1.749, 14.113], [7.874, 3.528, 22.601], [2.736, 3.745, 18.483], [7.78, 5.102, 19.055], [9.628, 2.235, 22.23], [2.627, 8.738, 20.658], [4.374, 3.532, 22.599], [0.879, 10.149, 21.141], [0.742, 1.584, 16.022], [7.963, 9.936, 18.997], [9.77, 9.862, 16.72], [7.857, 1.765, 13.694], [4.195, 9.209, 13.525], [7.88, 4.902, 21.131], [0.877, 6.336, 22.659], [8.729, 1.318, 15.411], [4.378, 1.093, 22.658], [6.125, 3.491, 20.644], [6.125, 8.739, 20.658], [5.019, 4.576, 13.554], [0.885, 4.721, 18.962], [0.878, 1.092, 22.66], [0.88, 3.53, 22.599], [1.003, 10.243, 13.947], [2.628, 7.483, 22.237], [2.515, 1.868, 18.268], [7.883, 6.335, 22.662], [9.628, 0.758, 20.85], [6.13, 0.764, 20.848], [4.956, 7.659, 18.528], [10.496, 5.516, 14.238], [4.689, 6.924, 12.466], [0.96, 9.389, 18.927], [9.629, 6.014, 20.844], [9.626, 8.735, 20.657], [4.378, 6.337, 22.657], [3.543, 0.788, 17.04], [7.876, 10.149, 21.143], [6.128, 2.24, 22.228], [6.37, 6.11, 16.459], [2.616, 9.313, 14.684], [9.468, 1.794, 17.948], [3.123, 0.764, 15.086], [2.629, 2.24, 22.227], [4.257, 10.103, 18.897], [2.626, 6.016, 20.843], [6.844, 3.15, 17.492], [2.423, 6.709, 18.156], [9.373, 10.014, 11.442], [7.878, 1.09, 22.663], [9.629, 7.482, 22.237], [0.878, 8.777, 22.613], [6.13, 7.485, 22.239], [2.9, 9.336, 16.732], [7.873, 8.776, 22.615], [8.502, 7.435, 15.404], [8.974, 4.464, 16.343], [9.696, 9.121, 14.647], [6.341, 2.287, 14.935], [4.088, 2.967, 12.423], [9.535, 3.305, 11.569], [10.217, 2.089, 13.06], [3.615, 4.585, 15.201], [0.571, 0.263, 10.729], [1.481, 2.523, 9.984], [4.436, 4.787, 18.932]]}, "structure_after_r2SCAN": {"cell_angstrom": [10.5, 10.5, 28.0], "elements": "O Si O O O O Si O O O Si O O O Si O O Si O Si O Si O O O Si O Si Si O Si Si O O O O Si O O O O O Si O O O O O Si Si Si Si O O O O O O O O Si O O Si Si Si O O Si O Si O O Hf O Hf Hf Hf Hf O Hf O Hf Hf O O Hf O Hf O Hf O Hf O O Hf O O O Hf O Hf O O O O O O O O O O Hf O O O O O O O O O O O Hf Hf Hf O Hf O O Hf O O O O Hf O Hf O Hf O O O O In O In In O In O O O", "tags": "0101000010011010010001010111010000100011110111101101010110111110100100111122112212211212121122221111122122211221212221111222122111121211122221211111111111", "positions_angstrom": [[2.121, 7.28, 5.337], [6.436, 9.432, 9.843], [10.264, 1.556, 8.072], [2.672, 3.453, 13.851], [2.691, 8.242, 7.826], [8.355, 8.876, 6.891], [4.831, 10.38, 6.22], [0.05, 10.174, 6.111], [8.377, 3.847, 13.228], [6.27, 8.581, 8.459], [0.687, 0.964, 6.848], [2.542, 1.525, 12.214], [9.75, 3.754, 9.592], [10.127, 7.461, 5.708], [1.358, 7.748, 11.494], [0.096, 8.623, 8.124], [5.405, 4.219, 6.487], [5.53, 4.514, 10.007], [1.073, 3.748, 7.677], [0.381, 2.865, 8.831], [3.674, 9.359, 5.642], [5.878, 5.826, 12.644], [3.021, 3.514, 5.814], [7.949, 9.214, 10.394], [0.8, 4.905, 5.353], [4.33, 8.475, 12.088], [4.425, 3.182, 16.49], [9.912, 1.18, 16.494], [0.868, 6.426, 5.921], [7.75, 7.8, 17.862], [1.425, 3.586, 6.101], [3.498, 0.993, 8.443], [4.831, 1.484, 5.746], [4.603, 10.494, 7.813], [6.319, 0.573, 9.75], [6.742, 6.724, 6.73], [9.913, 8.779, 6.661], [4.023, 2.496, 8.045], [3.25, 0.649, 9.974], [1.518, 6.432, 12.415], [8.594, 10.309, 13.225], [6.452, 9.048, 16.173], [6.857, 8.356, 6.973], [4.155, 3.978, 10.628], [2.71, 8.634, 11.745], [7.165, 6.301, 13.473], [6.356, 5.334, 11.164], [1.055, 6.288, 7.539], [1.228, 6.013, 17.61], [5.981, 2.501, 16.389], [1.317, 7.613, 8.429], [7.306, 7.686, 16.239], [0.813, 2.128, 5.698], [10.45, 8.45, 11.915], [2.126, 0.716, 7.591], [8.305, 1.607, 11.211], [1.031, 8.041, 14.602], [6.137, 9.443, 5.977], [6.532, 3.192, 9.78], [1.363, 7.257, 9.971], [1.927, 1.175, 10.767], [2.842, 6.478, 14.703], [6.049, 1.929, 12.154], [5.452, 5.758, 7.1], [6.737, 1.839, 10.657], [3.242, 7.932, 6.309], [4.287, 6.706, 6.493], [5.276, 9.0, 10.892], [4.372, 2.923, 6.502], [5.309, 5.519, 8.707], [1.374, 6.54, 14.034], [5.664, 0.998, 16.999], [1.986, 4.817, 16.676], [8.648, 5.428, 14.548], [2.74, 3.685, 20.493], [4.491, 5.099, 20.979], [6.138, 6.109, 18.317], [8.746, 3.717, 17.967], [4.49, 10.346, 20.993], [6.245, 6.211, 20.699], [6.267, 9.556, 18.128], [9.739, 3.681, 20.497], [0.99, 5.096, 20.979], [2.97, 8.675, 18.465], [10.488, 7.043, 17.552], [2.74, 0.959, 20.697], [9.731, 8.823, 18.341], [4.489, 8.972, 22.464], [1.429, 1.87, 14.041], [7.986, 3.724, 22.452], [2.853, 3.894, 18.342], [7.899, 5.283, 18.916], [9.741, 2.43, 22.081], [2.74, 8.933, 20.509], [4.487, 3.727, 22.45], [0.992, 10.344, 20.993], [0.83, 1.719, 15.955], [8.067, 10.1, 18.851], [9.874, 9.994, 16.614], [7.931, 1.848, 13.629], [4.364, 9.28, 13.491], [7.992, 5.097, 20.983], [0.99, 6.531, 22.51], [8.802, 1.446, 15.35], [4.491, 1.288, 22.51], [6.238, 3.686, 20.495], [6.238, 8.934, 20.51], [5.123, 4.625, 13.488], [1.012, 4.9, 18.836], [0.991, 1.287, 22.511], [0.993, 3.725, 22.45], [1.061, 10.364, 13.892], [2.741, 7.678, 22.088], [2.607, 2.022, 18.148], [7.996, 6.53, 22.513], [9.74, 0.954, 20.702], [6.243, 0.959, 20.699], [5.065, 7.823, 18.383], [10.577, 5.615, 14.293], [4.742, 6.955, 12.391], [1.068, 9.541, 18.787], [9.742, 6.209, 20.695], [9.739, 8.93, 20.508], [4.49, 6.532, 22.508], [3.62, 0.938, 16.912], [7.989, 10.344, 20.995], [6.241, 2.435, 22.08], [6.481, 6.26, 16.314], [2.717, 9.437, 14.559], [9.567, 1.913, 17.877], [3.213, 0.893, 14.954], [2.741, 2.435, 22.079], [4.354, 10.264, 18.76], [2.739, 6.211, 20.694], [6.91, 3.275, 17.435], [2.535, 6.868, 17.977], [9.385, 10.073, 11.388], [7.991, 1.285, 22.514], [9.742, 7.677, 22.088], [0.991, 8.972, 22.464], [6.242, 7.68, 22.09], [2.987, 9.48, 16.599], [7.986, 8.971, 22.466], [8.603, 7.56, 15.269], [9.021, 4.536, 16.27], [9.807, 9.226, 14.55], [6.43, 2.436, 14.857], [4.176, 2.974, 12.4], [9.573, 3.41, 11.519], [10.252, 2.163, 12.99], [3.706, 4.697, 15.084], [0.627, 0.246, 10.711], [1.462, 2.539, 10.004], [4.546, 4.964, 18.786]]}, "run_times": ["melt and quench of 2 cells with the learned potential PET-MAD, 64 runs (154 atoms): 1,990 to 5,156 s each on 4 vCPUs (AMD EPYC, Intel Xeon).", "r²SCAN relaxation, 127 runs (154 atoms): 94 to 569 s each on 16 vCPUs (AMD EPYC, Intel Xeon).", "HSE06 single point, 4 runs (154 atoms): 332 to 412 s each on 16 vCPUs (AMD EPYC)."]}